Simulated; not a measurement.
{"formula": "BaAg2SiSe2S2", "space_group": "Fmm2", "property": "spin–orbit splittings at the band edges", "method": {"name": "r²SCAN with spin–orbit coupling", "program": "dft", "known_error": "In our tests on 11 semiconductors with no atom heavier than tellurium, r²SCAN's split-off energies were typically 5% under the measured ones (in Carrier and Wei, arXiv:cond-mat/0403409), while its gaps are usually too narrow, and its spin splittings have had only one test against measurement (Sakano et al., arXiv:1205.3005)."}, "notes": ["The bands, and so the gap, were made self-consistent with spin–orbit coupling, with no atom moved.", "Coordinates of k are in the reciprocal axes of the conventional cell.", "The remaining notes are on the crystal's structure and ground state.", "r²SCAN+rVV10 puts Cu's and Ag's filled d levels too high, so such a compound's gap is typically 0.6 to 1.1 eV too narrow, and can close."], "values": {"r²SCAN_gap_without_the_coupling_eV": 1.05, "r²SCAN_gap_with_the_coupling_eV": 1.05, "valence_top_at": "zone-boundary point k = (0, 0, 1)", "conduction_bottom_at": "Γ", "valence_spin_splitting_meV": 0, "valence_spin_splitting_coefficient_α_eV_Å": 0.09, "conduction_spin_splitting_meV": 0, "conduction_spin_splitting_coefficient_α_eV_Å": 0.05}, "structure": {"cell": {"a": 9.644, "b": 9.908, "c": 8.085}, "sites": [["Ag", "8b", 0.25, 0.25, 0], ["Ba", "4a", 0, 0, 0.2348], ["Si", "4a", 0, 0, 0.7247], ["Se", "8c", 0, 0.1892, 0.8845], ["S", "8d", 0.184, 0, 0.5807]], "relaxed_in": "r²SCAN+rVV10", "starting_structure": "a calculated one from the Open Quantum Materials Database"}, "ground_state": {"method": "r²SCAN+rVV10", "program": "dft", "energy_above_hull_meV_per_atom": 15, "magnetic_order": "none"}, "notes_on_the_results": {"notes": ["Without the coupling, neither edge is a threefold level that lies clear of the other bands, so no split-off energy is given.", "Spins at the valence edge: the band's two branches lie within 1 meV of each other. Near the zone-boundary point k = (0, 0, 1) they part by 2αk, with a linear coefficient α of 0.09 eV Å along [1 0 0], under 0.05 along [0 1 0], and next to nothing at right angles to both. The spins keep mostly to one axis, along [0 1 0]. Their component along it makes up 90% of their squared length, with each direction of k weighted by its splitting squared. Rashba's pattern makes up 20% of the spins' squared length, with the same weights.", "Spins at the conduction edge: the band's two branches lie within 1 meV of each other. Near Γ they part by 2αk, with a linear coefficient α of 0.05 eV Å along [1 0 0], under 0.05 along [0 1 0], and next to nothing at right angles to both. The spins turn the opposite way to k as k goes round the point, in Dresselhaus's pattern. Their component along any one axis makes up at most 85% of their squared length, with each direction of k weighted by its splitting squared. Rashba's pattern makes up 14% of the spins' squared length, with the same weights."]}, "run_times": {"this_property": ["r²SCAN single point, 2 runs (8 atoms): 6 s (4×4×4 k-mesh) and 11 s (6×6×6 k-mesh) on 4 vCPUs (AMD EPYC).", "r²SCAN single point with band energies, 2 runs (8 atoms, 4×4×4 k-mesh): 8 s (bands at 8 k-points) and 14 s (bands at 66 k-points) on 4 vCPUs (AMD EPYC).", "r²SCAN+SOC single point with band energies (8 atoms, 4×4×4 k-mesh, with a search for the band edges over many further k-points): 22 s on 16 vCPUs (AMD EPYC).", "Together these used 8.5 vCPU-minutes."]}}